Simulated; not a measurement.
{"series": "The size of Pd on a site of Co in metals", "what_changes": "the host", "about": "These values are gathered from the members' own records, and the series may have further members that aren't given here. A pair of members is compared in the methods that have both. The methods disagree on it if two put it in opposite orders, each by more than any stated margin, and it's otherwise too close to tell if one is within that margin. Signs are counted likewise. A percentage is null where the mean size is within the margin. Agreement between methods doesn't show that they're right.", "quantities": [{"quantity": "the relaxation volume, in Å³", "methods_and_checks": ["Plane-wave PAW DFT, from supercells' stresses, with each method on its own lattice. On about 4×4×4 k-points the main method (PBEsol, or RPBE in Fe, Co and Ni) missed 63 measured volumes of solutes and vacancies in elemental metals by just over 25% of their mean size on average, with every clear sign right, which narrowly fails a mark that was set beforehand. It was worst in iron and for both vacancies that were checked, whose contractions came out about twice the measured ones. No compound was checked. The series' departures from straight lines depend on the k-mesh, and are unsure."], "members": [{"member": "B20 CoSi", "PBEsol": 6.0, "r²SCAN": 6.3, "RPBE": 6.4}, {"member": "fluorite-type CoSi2", "PBEsol": 8.1, "r²SCAN": 8.3, "RPBE": 8.6}], "agreement": {"margin": 0.7, "all methods": {"on_each_member's_sign": {"agree": 2, "disagree": 0}, "on_each_pair's_order": {"agree": 1, "disagree": 0}}, "r²SCAN against PBEsol": {"on_each_member's_sign": {"agree": 2, "disagree": 0}, "on_each_pair's_order": {"agree": 1, "disagree": 0}, "mean_difference": 0.25, "mean_absolute_difference_as_percent_of_the_mean_size": 3.5, "mean_absolute_difference_in_changes_between_members_as_percent_of_their_mean_size": 4.8}, "RPBE against PBEsol": {"on_each_member's_sign": {"agree": 2, "disagree": 0}, "on_each_pair's_order": {"agree": 1, "disagree": 0}, "mean_difference": 0.45, "mean_absolute_difference_as_percent_of_the_mean_size": 6.4, "mean_absolute_difference_in_changes_between_members_as_percent_of_their_mean_size": 4.8}}}]}